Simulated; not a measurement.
{"step": "C2H6* → 2 CH3*", "face": "NbSi₂(10-12)", "about": "Part of a network of reactions for the thermal atomic layer deposition of NbSi2 on itself. The slab was cut from the crystal at rev-vdW-DF2's lattice (a = 4.810, c = 6.607 Å), and is 7.6 Å thick, with its lowest 52% of atoms held and Si outermost. In rev-vdW-DF2 it had the lowest surface energy, by only 1 to 3%, of 24 endings of 6 low-index faces that aren't polar, each in its smallest cell, at chemical potentials midway between those of the film's equilibria with its two neighbouring solids. In rev-vdW-DF2's tests of this slab with Cl, CO and an adatom, a finer k-mesh than the energies' moved an energy of adsorption by up to 0.006 eV (0.5%), a wider cell (where the site was the same) by 0.01 eV (1.0%), and more held layers by 0.03 eV (2.5%), where the percentages are of those energies' mean size.", "method": "Plane-wave PAW DFT in our DFT code. rev-vdW-DF2 made the structures and vibrations, from starts that learned potentials proposed, and r²SCAN+rVV10, optB88-vdW and RPBE are single points on those structures. optB88-vdW is close kin to rev-vdW-DF2, so their agreement shows little, and RPBE has no dispersion, so it binds large fragments too weakly. A star marks what is adsorbed. Each fragment is alone in its cell on a clean face, where a film that grows is crowded and rough. Energies are electronic, with no zero-point energy unless they say so. The slab is Nb27Si60, with its lowest 45 atoms held, in a cell of 1.53 nm² by 25 Å, with a dipole correction. Its k-mesh is 2×2 shifted for structures and 3×3 shifted for energies, which are extrapolated from a Gaussian smearing of 0.2 eV. Each energy had a search for lower electronic states. rev-vdW-DF2's also tested for a magnet, and the other methods have spin only where it found one. Wavenumbers are with the slab held still, so by the reduced mass the stretch of a bond to one of its atoms is too low, by up to about half where that atom is much the lighter. Reactants and products are each at their lowest found, and apart, from runs that aren't among those timed here. Free molecules and solids were relaxed in rev-vdW-DF2 too, in cells and meshes of their own, and each method has one cutoff for them and the slab. Atoms count as bonded within 1.22 times the sum of their covalent radii plus 0.1 Å, and hollows of different stacking aren't told apart.", "search": "The learned potential PET-MAD began 18 scans and 40 guesses with the bonds half made, and refined the lowest, which it also tried at 24 other places. Another learned potential climbed from 32 copies of the lowest tops. DFT tried 4 of the lowest paths, and a lower one may exist. Moves between sites and conformers are taken to be faster than the step. One calculator jumped between all these structures, which is the likely cause of any warning on its trajectory's energy.", "known_errors": ["Against 15 barriers of small molecules on Ru, Rh, Ir and NiAl, derived from measurements (three are those of functionals that match molecular beams, one of them RPBE), the mean absolute error was 0.41 eV (46% of the mean size) in rev-vdW-DF2, 0.50 (55%) in r²SCAN+rVV10, 0.35 (39%) in optB88-vdW and 0.16 (18%) in RPBE. On average rev-vdW-DF2 put the 7 from the gas 0.56 eV (77%) too low, the 5 splittings on the surface 0.29 eV (31%) too low and the 3 recombinations 0.28 eV (22%) too high. In rev-vdW-DF2, 29 differences between them of over 0.2 eV (0.87 on average) were 58% off, and 86% had the right sign. So rev-vdW-DF2 missed our pass mark (0.2 eV and 25%, with differences under 50% off and 85% right in sign). RPBE met it. Trends between faces are barely tested. No measured case had a halogen, a precursor or a large ligand, or was on Mo or a silicide.", "A random 162 steps were searched again on PET-MAD alone, about three times as hard and from another seed. In rev-vdW-DF2 its top was over 0.1 eV lower (about 14% of a typical barrier) in 24, and that much higher in 11. Only 10 of the lower ones were converged saddles that lead to the products, and those were at most 0.5 eV lower.", "As a test of the program alone, VASP made r²SCAN+rVV10 single points on the same structures for 1099 steps of smaller fragments without spin. Its barriers differed from our DFT code's by a mean 0.004 eV (0.6% of their mean size), and by at most 0.03."], "outcome": "The top is a saddle that was converged on DFT's forces, with a negative curvature along its mode. DFT relaxations from its two sides gave the structures before and after it. Those could stop at 0.05 eV/Å, so either may be a shelf and no true minimum.", "top_above_the_reactants_eV": {"rev-vdW-DF2": 2.31, "r²SCAN+rVV10": 2.2, "optB88-vdW": 2.37, "RPBE": 2.49, "range": "0.29 eV, 12% of their mean size (0.17 eV without RPBE)"}, "top_above_the_free_molecule_eV": {"rev-vdW-DF2": 2.08, "r²SCAN+rVV10": 1.98, "optB88-vdW": 2.08, "RPBE": 2.59, "range": "0.61 eV, 28% of their mean size (0.10 eV without RPBE)", "signs": "agree"}, "reaction_energy_eV": {"rev-vdW-DF2": -0.67, "r²SCAN+rVV10": -0.93, "optB88-vdW": -0.57, "RPBE": -0.25, "range": "0.68 eV, 112% of their mean size (0.36 eV without RPBE)", "signs": "agree"}, "rates": {"about": "By transition-state theory, at kT/h over the highest in free energy of the top and the two sides, with no tunnelling, diffusion or count of equivalent paths. Where two fragments meet, a constant is per site, and is to be multiplied by both coverages. The adsorbate's atoms vibrate harmonically on a rigid slab, with imaginary modes and those under 50 cm⁻¹ raised to that, which understates the entropy of what is loosely bound.", "°C": [200, 300, 400], "forward": {"rev-vdW-DF2_zero_point_change_to_the_top_eV": -0.15, "rev-vdW-DF2_prefactor_over_the_top_at_300_°C_per_s": "6.1e+11", "log10_rate_constant_per_s": {"rev-vdW-DF2": [-11.2, -7.1, -4.3], "r²SCAN+rVV10": [-10.1, -6.3, -3.5], "optB88-vdW": [-11.9, -7.7, -4.7], "RPBE": [-13.2, -8.7, -5.6], "range": [3.1, 2.4, 2.1], "range_without_RPBE": [1.8, 1.4, 1.2]}}, "backward": {"rev-vdW-DF2_zero_point_change_to_the_top_eV": -0.05, "rev-vdW-DF2_prefactor_over_the_top_at_300_°C_per_s": "1.7e+14", "log10_rate_constant_per_s": {"rev-vdW-DF2": [-17.0, -11.5, -7.6], "r²SCAN+rVV10": [-18.7, -12.8, -8.7], "optB88-vdW": [-16.6, -11.1, -7.3], "RPBE": [-14.4, -9.3, -5.7], "range": [4.3, 3.5, 3.0], "range_without_RPBE": [2.1, 1.7, 1.4]}}, "from_the_gas": {"about": "Of an ideal gas that is trapped at every collision, and then either leaves or takes this step, on 15 sites a nm².", "collisions_per_site_and_s_at_10_Pa": [15000.0, 13000.0, 12000.0], "log10_chance_per_collision": {"rev-vdW-DF2": [-23.1, -19.2, -16.4], "r²SCAN+rVV10": [-22.0, -18.3, -15.7], "optB88-vdW": [-23.1, -19.2, -16.5], "RPBE": [-28.5, -23.7, -20.3], "range": [6.5, 5.4, 4.6], "range_without_RPBE": [1.1, 0.9, 0.8]}}}, "in_rev-vdW-DF2": {"apart": {"C2H6*": "no bond to the slab", "CH3*": "C to 1 Nb and 1 Si; H to 1 Nb"}, "along_the_path": {"before": {"eV_against_the_top_on_the_structures_mesh": -2.24, "parting_C1–C5_Å": 1.52, "bonded": "no bond to the slab"}, "top": {"eV_against_the_top_on_the_structures_mesh": 0.0, "parting_C1–C5_Å": 2.25, "bonded": "C to 1 Nb and 1 Si; H to 1 Nb"}, "after": {"eV_against_the_top_on_the_structures_mesh": -2.97, "parting_C1–C5_Å": 4.83, "bonded": "C to 1 Nb and 1 Si (×2); H to 1 Nb (×2)"}}, "at_the_top": {"bonds_to_the_slab_Å": {"C5–Si(s)": [2.15], "C5–Nb(s)": [2.65], "H8–Nb(s)": [2.14]}, "own_bonds_Å": {"C1–H2": 1.09, "C1–H3": 1.09, "C1–H4": 1.09, "C5–H6": 1.09, "C5–H7": 1.09, "C5–H8": 1.12}, "bader_charge_e": -0.25, "bader_charges_e": {"C1": -0.07, "H2": 0.05, "H3": 0.04, "H4": 0.04, "C5": -0.47, "H6": 0.08, "H7": 0.08, "H8": -0.0}, "work_function_eV": {"clean": 4.98, "with_it": 4.42}, "d_band_centre_of_the_bonded_atoms_when_clean_eV": 0.64, "moment_of_the_cell_μB": 0.5, "largest_move_of_a_slab_atom_Å": 0.13, "wavenumbers_cm-1": "736i 48 75 104 189 202 241 248 585 597 857 873 919 1066 1237 1344 1376 1379 2628 3007 3023 3129 3167 3173", "structure_Å": "C1 0.00 0.00 3.53; H2 -0.06 1.06 3.29; H3 0.99 -0.44 3.58; H4 -0.76 -0.40 4.19; C5 -0.69 -0.87 1.56; H6 -0.51 -1.81 2.09; H7 -1.57 -0.29 1.83; H8 0.23 -0.25 1.36; Nb(s) 0.59 -0.54 -0.73; Si(s) -1.72 -1.76 -0.10"}}, "notes": ["In RPBE the reactant lies above the free molecule at this structure, so that method's rates here mean little.", "No barrier was sought between the gas and its adsorbed state."], "run_times": ["a search for a fragment's poses with the learned potential PET-MAD (95 atoms): 155 s on 16 vCPUs (AMD EPYC).", "a search for a step's saddles with the learned potential PET-MAD (95 atoms): 3,772 s on 16 vCPUs (Intel Xeon).", "rev-vdW-DF2 search for a saddle and its ends in our DFT code, with the learned potential PET-MAD choosing the steps, 3 runs (95 atoms): 1,158 to 1,558 s each on 16 vCPUs (AMD EPYC).", "rev-vdW-DF2 relaxation of a slab in our DFT code (87 atoms): 33 s on 16 vCPUs (AMD EPYC).", "rev-vdW-DF2 single point on a slab in our DFT code, with a search for lower electronic states, 4 runs (87 to 95 atoms): 16 to 492 s each on 16 vCPUs (AMD EPYC, Intel Xeon).", "r²SCAN+rVV10 single point on a slab in our DFT code, with a search for lower electronic states, 3 runs (87 to 95 atoms): 89 to 358 s each on 16 vCPUs (AMD EPYC, Intel Xeon).", "optB88-vdW single point on a slab in our DFT code, with a search for lower electronic states, 3 runs (87 to 95 atoms): 48 to 207 s each on 16 vCPUs (AMD EPYC).", "RPBE single point on a slab in our DFT code, with a search for lower electronic states, 3 runs (87 to 95 atoms): 24 to 256 s each on 16 vCPUs (AMD EPYC, Intel Xeon).", "searches for saddles and their ends with a learned potential, and not DFT (95 atoms): 19 s on one shared H100.", "rev-vdW-DF2 force constants of an adsorbate by finite differences in our DFT code, 4 runs (95 atoms): 354 to 1,122 s each on 16 vCPUs (AMD EPYC, Intel Xeon)."]}